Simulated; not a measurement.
{"material": "amorphous SiO₂/largely crystalline HfO₂ with an oxide layer of 75% Ta and 25% Gd", "family": "dipole layers between amorphous silica and largely crystalline hafnia", "design": {"dopant": "Gd", "codopant": "Ta", "share": 75}, "added_cations_1e14_per_cm2": {"Gd": 1.81, "Ta": 5.44}, "method": "Learned potentials made this structure. NEP89 quenched the two films, and PET-MAD relaxed them, and then, with every mass set to 25 u, melted the middle of the stack at 5000 K, held it at 3200 K for 4.5 ps, cooled it to 1400 K in 9 ps and then to 100 K, and relaxed it. r²SCAN in VASP at 420 eV (PAW, Γ point, dipole correction) then relaxed it for up to 12 steps, towards 0.12 eV/Å. Atoms tagged 0 stayed where the potentials put them, and those tagged 2 moved as one body. A threshold shift is the vacuum step of a blank, which is the same stack with a layer of HfO₂, less this stack's. The learned potential is poor for open 4f shells, so it melted Y in place of Gd, and only the DFT relaxation tells the two apart. There Gd is trivalent, with its 4f electrons held in the core, so their levels are left out of the gap. Our DFT code has no PAW file of Eu, Gd or Yb with 4f in the core, so VASP calculated these cells. The undoped ones are our DFT code's.", "check_against_measurements": "This method missed its check: for six elements, differences between mean shifts were 0.32 V off, where 0.25 was allowed and predicting no change gives 0.44. That supports a large change's direction, and not its size. The other quantities are unchecked. Measured with Gd alone, in other stacks: about −0.35 V from a cap of unknown dose, though +0.11 V without the gate's silicon overlayer (Caraveo-Frescas et al., Applied Physics Letters, 2012).", "limits": "There is no silicon channel, gate metal or fixed charge, and the layer was put at the interface by hand. The potentials have no explicit long-range electrostatics. PET-MAD's energies favour large dipoles more than r²SCAN's do, so it probably exaggerates differences between layers. The slab's free faces can set its gap. The melt's height is fixed by an assumed volume for each oxide, which the added thickness mostly repeats.", "note": "This is one small glass. Its step scatters from glass to glass by 0.6 to 1.2 V, depending on the layer, so only the mean of many is a prediction. A state's shares are of its weight inside VASP's PAW spheres, and another division would give other shares.", "zero_of_the_shifts": "The blank only adds HfO₂ to HfO₂, which should shift nothing, yet its vacuum step lies 0.26 ± 0.05 V from that of the stack with no layer, for an unknown cause. So the zero of these shifts is unsure by about that much, and those from the blank were mostly more negative than the measured ones. This layer's mean shift is negative from the blank and positive from the stack with no layer, so the calculation doesn't show which way it moves a threshold.", "threshold_shift_of_all_cells_V": {"mean": -0.2, "standard_error": 0.069, "cells": 125, "mean_from_the_stack_with_no_layer": 0.067}, "r2SCAN": {"vacuum_step_hafnia_less_silica_eV": -1.77, "slab_gap_eV": 3.571, "highest_filled_state_shares": {"O": 0.96, "Si": 0.01, "Hf": 0.0, "Gd": 0.03, "Ta": 0.0}, "lowest_empty_state_shares": {"O": 0.15, "Si": 0.0, "Hf": 0.17, "Gd": 0.01, "Ta": 0.66}, "threshold_shift_V": 0.494, "largest_force_left_eV_per_angstrom": 0.187, "dopants": {"Gd": {"effective_coordination_number": 4.9, "oxygen_bond_angstrom": 2.247, "share_of_its_oxygens_on_Si": 0.36, "share_of_its_oxygens_on_Hf": 0.45}, "Ta": {"effective_coordination_number": 5.23, "oxygen_bond_angstrom": 1.954, "share_of_its_oxygens_on_Si": 0.24, "share_of_its_oxygens_on_Hf": 0.55}}, "Si_O_Si_bridges": 41, "oxygens_on_one_Si": 14, "O_O_bonds": 0}, "structure_from_the_learned_potentials": {"cell_angstrom": [10.5, 10.5, 30.0], "elements": "O O O O O O Si O Si Si Si O O O O O Si Si Si O O O O O O Si Si Si O O O Si O O O O Si O O O O Si O O O O Si Si O O Si Si O O Si O O O O O Si Si Si Si O O O Si O O O Si O O Hf O O Hf Hf Hf O O O Hf O O O O Hf O O O Hf O O Hf O O O O Hf O Hf O O Hf O O O O O O Hf Hf Hf O Hf Hf O O O Hf Hf O Hf O O O Hf O Hf O O O O O O O O Hf Hf O O Hf O Gd O O O O O O O O O O Ta O O Ta Ta O O Ta Ta Gd O Ta O O", "tags": "01000110010010111010110110011101111010000110111101110000110000011010101022221112112112212212212122211122122221112211111112221112121121212122221111111111111111111111111111", "positions_angstrom": [[2.609, 7.785, 8.481], [4.769, 2.632, 12.461], [5.663, 5.964, 8.698], [4.306, 8.141, 6.533], [8.296, 1.01, 6.369], [0.109, 7.756, 20.931], [8.507, 5.383, 10.922], [8.242, 5.737, 7.693], [5.286, 4.387, 8.632], [10.354, 2.91, 16.359], [10.488, 8.053, 6.647], [6.395, 3.799, 7.622], [2.314, 3.128, 12.942], [2.153, 3.563, 5.913], [5.492, 3.642, 10.082], [1.202, 9.872, 9.67], [1.658, 4.428, 12.248], [8.825, 5.439, 6.206], [1.289, 8.262, 9.335], [3.838, 4.085, 7.97], [4.893, 1.12, 10.379], [2.489, 5.828, 12.432], [0.274, 1.742, 6.203], [7.67, 4.44, 11.909], [8.847, 8.959, 12.809], [6.728, 1.001, 6.7], [0.624, 3.317, 6.447], [2.274, 9.812, 13.857], [7.762, 6.517, 10.001], [9.416, 0.164, 10.873], [6.477, 1.127, 8.328], [5.782, 0.17, 9.442], [10.012, 1.512, 17.023], [6.834, 9.835, 10.365], [4.074, 2.658, 14.943], [6.797, 8.0, 7.717], [0.371, 3.622, 9.634], [1.538, 8.068, 6.129], [9.853, 0.628, 8.397], [2.889, 5.972, 6.458], [6.051, 10.086, 6.276], [1.816, 7.325, 12.354], [0.52, 2.059, 10.115], [4.785, 4.361, 5.553], [3.197, 0.628, 13.524], [1.477, 4.301, 10.633], [3.561, 2.225, 13.459], [0.054, 0.531, 9.815], [9.567, 6.902, 5.909], [9.476, 4.377, 10.01], [9.746, 9.871, 13.847], [9.952, 6.054, 13.352], [9.976, 4.324, 5.877], [4.895, 9.647, 8.597], [7.15, 6.618, 8.51], [6.222, 2.207, 5.716], [1.413, 2.971, 15.906], [1.34, 7.56, 10.804], [7.487, 4.775, 5.444], [0.604, 3.731, 8.001], [3.409, 4.463, 6.436], [5.507, 8.925, 7.279], [6.265, 3.812, 6.002], [5.616, 2.38, 11.118], [0.768, 10.197, 13.406], [0.049, 7.833, 8.298], [0.205, 4.571, 13.063], [2.859, 7.511, 6.897], [9.338, 6.373, 11.903], [9.984, 9.557, 6.298], [8.974, 5.898, 14.64], [9.77, 0.587, 6.79], [8.856, 3.859, 22.542], [1.864, 9.11, 22.549], [7.107, 0.024, 23.028], [3.607, 1.464, 24.556], [10.275, 4.842, 20.459], [3.566, 0.961, 19.129], [1.806, 8.769, 20.506], [5.358, 2.611, 24.13], [1.685, 7.193, 19.102], [7.442, 6.694, 17.092], [3.612, 9.155, 24.508], [8.374, 4.965, 16.36], [8.167, 4.739, 18.618], [1.86, 6.388, 22.74], [7.11, 6.715, 24.552], [0.176, 10.288, 20.653], [7.108, 5.274, 23.026], [1.859, 3.86, 22.545], [5.534, 7.535, 18.853], [5.362, 3.857, 22.543], [3.608, 0.023, 23.031], [7.09, 5.082, 20.843], [8.858, 9.108, 22.546], [8.651, 3.676, 20.356], [0.11, 6.714, 24.554], [5.357, 1.137, 22.742], [7.109, 1.465, 24.552], [7.15, 7.706, 20.667], [9.008, 8.481, 17.003], [3.444, 7.245, 17.3], [8.858, 2.612, 24.127], [3.61, 3.906, 24.502], [3.764, 5.18, 20.884], [1.861, 7.859, 24.132], [1.859, 1.138, 22.741], [0.108, 1.466, 24.554], [3.611, 6.713, 24.552], [2.159, 4.791, 18.489], [6.52, 4.264, 16.088], [2.359, 9.764, 18.682], [0.109, 0.025, 23.03], [3.609, 5.274, 23.026], [8.985, 8.753, 20.5], [3.646, 4.807, 16.26], [5.183, 3.805, 20.468], [1.797, 8.377, 17.083], [9.196, 3.306, 15.302], [5.159, 7.897, 14.969], [6.916, 1.748, 17.496], [5.36, 7.86, 24.128], [1.859, 2.611, 24.13], [0.108, 9.156, 24.505], [5.393, 8.996, 20.438], [1.807, 1.907, 18.539], [9.133, 1.856, 19.558], [8.859, 1.135, 22.74], [0.241, 5.804, 18.743], [5.357, 9.108, 22.543], [3.637, 6.366, 19.214], [7.151, 10.282, 20.899], [5.36, 6.386, 22.737], [8.407, 9.868, 18.708], [7.106, 9.157, 24.502], [5.469, 0.031, 19.005], [7.109, 3.908, 24.504], [3.672, 7.815, 20.597], [0.106, 3.907, 24.501], [0.109, 5.275, 23.027], [8.86, 7.86, 24.131], [8.86, 6.387, 22.74], [5.383, 5.114, 18.792], [0.209, 0.727, 18.716], [3.612, 10.275, 20.884], [8.34, 2.907, 13.248], [9.753, 9.216, 15.31], [5.09, 0.416, 15.914], [7.102, 1.783, 11.612], [0.612, 7.194, 13.477], [2.732, 8.555, 12.89], [6.777, 2.086, 14.542], [7.339, 9.27, 16.148], [6.821, 2.494, 20.229], [2.301, 9.341, 15.42], [6.392, 9.983, 13.214], [7.263, 0.93, 19.13], [3.919, 2.384, 20.384], [4.22, 2.414, 17.632], [7.091, 6.365, 19.219], [7.831, 10.333, 11.911], [8.949, 7.214, 19.003], [8.937, 0.783, 13.484], [2.741, 3.54, 17.151], [5.717, 2.317, 15.954], [5.227, 6.301, 16.379], [0.128, 9.411, 17.832], [5.958, 9.545, 14.987], [0.123, 7.032, 16.963], [10.209, 4.284, 17.321]]}, "structure_after_r2SCAN": {"cell_angstrom": [10.5, 10.5, 30.0], "elements": "O O O O O O Si O Si Si Si O O O O O Si Si Si O O O O O O Si Si Si O O O Si O O O O Si O O O O Si O O O O Si Si O O Si Si O O Si O O O O O Si Si Si Si O O O Si O O O Si O O Hf O O Hf Hf Hf O O O Hf O O O O Hf O O O Hf O O Hf O O O O Hf O Hf O O Hf O O O O O O Hf Hf Hf O Hf Hf O O O Hf Hf O Hf O O O Hf O Hf O O O O O O O O Hf Hf O O Hf O Gd O O O O O O O O O O Ta O O Ta Ta O O Ta Ta Gd O Ta O O", "tags": "01000110010010111010110110011101111010000110111101110000110000011010101022221112112112212212212122211122122221112211111112221112121121212122221111111111111111111111111111", "positions_angstrom": [[2.609, 7.785, 8.481], [4.908, 2.774, 12.431], [5.663, 5.964, 8.698], [4.306, 8.141, 6.533], [8.296, 1.01, 6.369], [0.15, 8.459, 20.772], [8.555, 5.531, 10.905], [8.242, 5.737, 7.693], [5.286, 4.387, 8.632], [10.372, 3.409, 16.191], [10.488, 8.053, 6.647], [6.395, 3.799, 7.622], [2.386, 3.327, 12.786], [2.153, 3.563, 5.913], [5.501, 3.673, 10.063], [1.272, 9.952, 9.579], [1.717, 4.656, 12.172], [8.825, 5.439, 6.206], [1.3, 8.33, 9.294], [3.838, 4.085, 7.97], [4.934, 1.132, 10.409], [2.592, 6.029, 12.367], [0.274, 1.742, 6.203], [7.664, 4.657, 11.898], [8.876, 9.156, 12.882], [6.728, 1.001, 6.7], [0.624, 3.317, 6.447], [2.378, 10.062, 13.69], [7.79, 6.626, 9.976], [9.523, 0.214, 10.861], [6.477, 1.127, 8.328], [5.789, 0.171, 9.441], [10.083, 1.978, 16.822], [6.887, 9.869, 10.34], [4.06, 3.044, 14.828], [6.797, 8.0, 7.717], [0.393, 3.705, 9.627], [1.538, 8.068, 6.129], [9.853, 0.628, 8.397], [2.889, 5.972, 6.458], [6.051, 10.086, 6.276], [1.926, 7.53, 12.294], [0.568, 2.142, 10.1], [4.785, 4.361, 5.553], [3.313, 0.876, 13.425], [1.494, 4.468, 10.57], [3.628, 2.478, 13.363], [0.127, 0.608, 9.779], [9.567, 6.902, 5.909], [9.499, 4.458, 10.041], [9.879, 10.137, 13.752], [10.04, 6.333, 13.284], [9.976, 4.324, 5.877], [4.895, 9.647, 8.597], [7.15, 6.618, 8.51], [6.222, 2.207, 5.716], [1.405, 3.495, 15.665], [1.36, 7.699, 10.783], [7.487, 4.775, 5.444], [0.604, 3.731, 8.001], [3.409, 4.463, 6.436], [5.507, 8.925, 7.279], [6.265, 3.812, 6.002], [5.682, 2.423, 11.072], [0.877, 10.398, 13.182], [0.049, 7.833, 8.298], [0.298, 4.842, 13.032], [2.859, 7.511, 6.897], [9.398, 6.564, 11.833], [9.984, 9.557, 6.298], [9.063, 6.318, 14.573], [9.77, 0.587, 6.79], [8.905, 4.589, 22.313], [1.912, 9.84, 22.32], [7.156, 0.754, 22.798], [3.656, 2.194, 24.327], [10.322, 5.519, 20.263], [3.631, 1.587, 18.918], [1.851, 9.418, 20.309], [5.407, 3.341, 23.901], [1.738, 7.769, 18.988], [7.472, 7.238, 16.903], [3.661, 9.885, 24.278], [8.367, 5.441, 16.245], [8.228, 5.356, 18.432], [1.908, 7.118, 22.51], [7.158, 7.445, 24.322], [0.235, 10.971, 20.477], [7.157, 6.004, 22.796], [1.908, 4.59, 22.315], [5.551, 8.196, 18.666], [5.41, 4.587, 22.314], [3.657, 0.753, 22.801], [7.147, 5.782, 20.627], [8.907, 9.838, 22.316], [8.714, 4.343, 20.168], [0.159, 7.445, 24.324], [5.406, 1.867, 22.512], [7.158, 2.195, 24.322], [7.182, 8.416, 20.454], [9.067, 9.033, 16.91], [3.44, 7.753, 17.12], [8.906, 3.342, 23.898], [3.659, 4.636, 24.272], [3.827, 5.839, 20.674], [1.91, 8.589, 23.902], [1.908, 1.868, 22.512], [0.157, 2.196, 24.325], [3.659, 7.443, 24.323], [2.22, 5.383, 18.235], [6.523, 4.742, 15.868], [2.445, 10.358, 18.472], [0.157, 0.755, 22.8], [3.658, 6.004, 22.796], [9.037, 9.413, 20.306], [3.639, 5.345, 15.928], [5.245, 4.468, 20.253], [1.816, 8.917, 16.958], [9.132, 3.762, 15.216], [5.198, 8.615, 14.917], [6.979, 2.425, 17.378], [5.408, 8.59, 23.898], [1.908, 3.341, 23.9], [0.157, 9.886, 24.276], [5.43, 9.663, 20.232], [1.86, 2.484, 18.317], [9.219, 2.534, 19.362], [8.907, 1.865, 22.51], [0.37, 6.332, 18.511], [5.406, 9.839, 22.313], [3.698, 7.029, 19.045], [7.207, 10.973, 20.714], [5.408, 7.116, 22.508], [8.488, 10.548, 18.544], [7.155, 9.887, 24.272], [5.542, 0.701, 18.85], [7.158, 4.638, 24.274], [3.725, 8.5, 20.405], [0.154, 4.637, 24.271], [0.157, 6.005, 22.797], [8.908, 8.59, 23.901], [8.908, 7.117, 22.51], [5.424, 5.759, 18.567], [0.26, 1.308, 18.54], [3.644, 10.964, 20.67], [8.344, 3.103, 13.2], [9.992, 9.63, 15.27], [5.078, 0.94, 16.036], [7.218, 1.92, 11.463], [0.718, 7.448, 13.405], [2.863, 8.764, 12.792], [6.773, 2.251, 14.511], [7.491, 9.877, 15.995], [6.91, 3.193, 20.097], [2.371, 9.72, 15.272], [6.416, 10.407, 13.101], [7.353, 1.604, 19.008], [4.012, 3.043, 20.133], [4.274, 3.07, 17.461], [7.13, 7.031, 19.014], [7.894, 10.468, 11.837], [8.966, 7.866, 18.826], [9.061, 1.023, 13.384], [2.75, 4.108, 16.888], [5.724, 2.842, 15.873], [5.226, 6.863, 16.146], [0.179, 9.917, 17.81], [6.032, 10.231, 14.938], [0.183, 7.548, 16.855], [10.249, 4.764, 17.167]]}, "run_times": ["melt and quench of 2 cells with the learned potential PET-MAD, 64 runs (170 atoms): 2,797 to 6,468 s each on 4 vCPUs (AMD EPYC, Intel Xeon).", "r²SCAN relaxation in VASP, 127 runs (170 atoms): 1,144 to 11,300 s each on 16 vCPUs (AMD EPYC, Intel Xeon).", "HSE06 single point in VASP, 4 runs (170 atoms): 1,618 to 2,633 s each on 16 vCPUs (AMD EPYC)."]}